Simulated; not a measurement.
{"formula": "Cd2SbBr", "space_group": "I-42d", "property": "effective masses", "method": {"name": "r²SCAN+rVV10 without spin–orbit coupling or phonons, as the bare bands' conductivity masses, averaged over each edge's carriers at 300 K", "program": "The DFT code and BoltzTraP2 26.3.1", "known_error": "In our tests against HSE06 with spin–orbit coupling, r²SCAN's mean masses were 8% off for the electrons of 12 semiconductors and 13% off for the holes of nine, which were mostly too light."}, "notes": ["A carrier's mass is the harmonic mean over directions.", "The distance to the next band is the least at one k-point, among the states within 0.1 eV of the edge.", "Spin–orbit coupling on its heavy atoms can change the masses markedly.", "Coordinates of k are in the reciprocal axes of the conventional cell.", "The remaining notes are on the crystal's structure and ground state.", "Without spin–orbit coupling, a narrow gap in r²SCAN+rVV10 of a compound of Sb, Te, Hg or Tl can be too wide as well as too narrow."], "values": {"electron_mass_mₑ": 0.11, "electron_masses_by_direction_mₑ": {"in the ab plane": 0.12, "along c": 0.11}, "electron_density_of_states_mass_mₑ": 0.11, "effective_density_of_conduction_states_at_300_K_per_cm3": 8.7e+17, "conduction_bottom_at": "Γ", "distance_to_the_next_conduction_band_eV": 1.97, "hole_mass_mₑ": 2.4, "hole_masses_by_direction_mₑ": {"in the ab plane": 3.6, "along c": 1.5}, "hole_density_of_states_mass_mₑ": 7.2, "effective_density_of_valence_states_at_300_K_per_cm3": 4.9e+20, "valence_top_at": "near k = (0.29, 0, 0)", "distance_to_the_next_valence_band_eV": 0.0}, "structure": {"cell": {"a": 6.318, "c": 13.671}, "sites": [["Cd", "8d", 0.2238, 0.25, 0.125], ["Sb", "4a", 0, 0, 0], ["Br", "4b", 0, 0, 0.5]], "relaxed_in": "r²SCAN+rVV10", "starting_structure": "a calculated one from the Alexandria database"}, "ground_state": {"method": "r²SCAN+rVV10", "program": "dft", "energy_above_hull_meV_per_atom": 77, "magnetic_order": "none"}, "run_times": {"this_property": ["r²SCAN+rVV10 single point with band energies, 2 runs (8 atoms, 75 k-points): 17 s (bands at 27 k-points) and 27 s (bands at 1 k-point) on 4 vCPUs (Intel Xeon).", "r²SCAN+rVV10 single point with band energies, 5 runs (8 atoms, 75 k-points): from 21 s (bands at 90 k-points) to 58 s (bands at 320 k-points) on 16 vCPUs (Intel Xeon), summing to 2.6 min.", "BoltzTraP2, band interpolation and Boltzmann transport (8 atoms, 4 bands, 498 irreducible k-points): 9 s on 4 vCPUs (Intel Xeon).", "Together these used 45 vCPU-minutes."]}}